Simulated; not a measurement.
{"formula": "ZrTaFeRu", "space_group": "P4mm", "property": "plasma frequency and Fermi velocity", "method": {"name": "r²SCAN", "program": "The DFT code and BoltzTraP2 26.3.1", "known_error": "In our tests on 28 metals, its plasma frequencies missed the measured ones by 13% in the median and were mostly too high, most of all in the magnets Fe and FeSn, at 1.7 and 2.6 times the measured."}, "notes": ["BoltzTraP2 interpolated the bands from 1800 irreducible k-points. The sums over the Fermi surface are at 300 K, without spin–orbit coupling. The plasma frequency is Drude's, unscreened. All electrons are taken to have one mean free path λ, which isn't calculated. Correlations that make electrons heavier are left out.", "These are the figures of the magnetic order that is given, and can change much with that order.", "The remaining notes are on the crystal's structure and ground state.", "r²SCAN puts the magnetic metals Cr, Fe and Co too low in energy beside many of their compounds, so one that has been made can seem unstable, most of all where that element is among its competing phases.", "r²SCAN can give a metal moments that are too large, or that the real one lacks, and can choose the wrong order."], "values": {"plasma_frequency_eV": 4.14, "rms_fermi_velocity_1e5_m_per_s": 4.69, "resistivity_times_mean_free_path_1e-16_ohm_m2": 14.4, "lowest_plasma_frequency_eV": 4.09, "highest_plasma_frequency_eV": 4.16, "resistivity_times_mean_free_path_along_best_axis_1e-16_ohm_m2": 13.9, "resistivity_times_mean_free_path_along_worst_axis_1e-16_ohm_m2": 14.6, "spin_polarisation_of_current_percent": 34}, "structure": {"cell": {"a": 3.149, "c": 6.43}, "sites": [["Zr", "1a", 0, 0, 0], ["Ta", "1a", 0, 0, 0.4854], ["Fe", "1b", 0.5, 0.5, 0.2618], ["Ru", "1b", 0.5, 0.5, 0.7294]], "relaxed_in": "r²SCAN", "starting_structure": "a calculated one from the Alexandria database"}, "ground_state": {"method": "r²SCAN", "program": "dft", "energy_above_hull_meV_per_atom": 87, "magnetic_order": "ferromagnetic"}, "notes_on_the_results": {"notes": ["The plasma frequency is 4.16 eV in the ab plane and 4.09 along c, with a root mean square of 4.14.", "The resistivity times λ is 14.6 × 10⁻¹⁶ Ω m² in the ab plane and 13.9 along c, with a harmonic mean of 14.4.", "The mean plasma frequency is 3.39 eV for the majority spin and 2.37 eV for the minority spin, which add in squares. In these sums the two spins have 0.37 and 0.10 states per eV and atom, with root-mean-square velocities of 4.33 and 5.85 × 10⁵ m/s. With one relaxation time, the current's spin polarisation is 34%, in favour of the majority spin."]}, "run_times": {"this_property": ["r²SCAN single point with band energies, 8 runs (4 atoms, 3,600 k-points, spin-polarised): from 11 s (bands at 288 k-points) to 43 s (bands at 320 k-points) on 16 vCPUs, summing to 2.7 min.", "BoltzTraP2, band interpolation and Boltzmann transport, 4 runs (4 atoms): from 6 s (7 bands, 126 irreducible k-points) to 25 s (7 bands, 1,800 irreducible k-points) on 4 vCPUs (AMD EPYC), summing to 52 s.", "Together these used 47 vCPU-minutes."]}}